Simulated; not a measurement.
{"subject": "Diffusion of Pd in place of Rh, with one Rh vacancy, along the Σ3 (111)[1-10] symmetric tilt boundary of RhAl (CsCl type)", "series": ["Vacancies, alone or with a guest, diffusing along the Σ3 (111)[1-10] symmetric tilt boundary of RhAl (CsCl type), in which the moving element changes", "Diffusion of Pd in place of Rh, with one Rh vacancy, along grain boundaries of RhAl (CsCl type), in which the boundary changes"], "method": "Plane-wave PAW r²SCAN, at a cutoff of 450 eV, with no spin–orbit coupling, zero-point energy, tunnelling or entropy. The periodic cell has 112 sites and one defect, 8.4 Å from its images. Its size is fixed, as are the atoms at its second boundary, 12.4 Å away. The perfect crystal's cell has 128 sites, and meshes that are about as dense. A learned potential proposed the defect's forms and the hops between them, some of several atoms at once, within about 4.5 Å of the boundary. An optimiser of ours then relaxed on r²SCAN's forces the forms that might be lowest, and the forms and saddles of the lowest routes, aiming at 0.03 eV/Å, on 6 k-points and with a Gaussian smearing of 0.25 eV. Those runs had no spin. Hops in which atoms pass from site to site in a ring round the cell, or that take an antisite about half its width from the rest of the defect, were left out. Each relaxed hop was traced from end to end, in steps that move no atom by more than about 1 Å, so a short one may have no points but its ends and its top. No frequencies were calculated. Each energy is a single point on 39 k-points, with a search for lower electronic states, extrapolated from a smearing of 0.15 eV. There the program solves a few k-points and interpolates to the rest, and the search's trials take a coarser mesh. The other methods are such single points on r²SCAN's deciding structures, on 39 k-points, scaled to their own volume of RhAl: PBEsol (360 eV, lengths × 0.9977) and RPBE (360 eV, lengths × 1.0142). Lengths, charges and moments are r²SCAN's. A route is a chain of hops that carries Pd on without end, at least partly along the named direction, and its migration barrier is its highest point over that defect's lowest form. A guest and its vacancy or extra atom travel together, within about half the cell's width, so routes on which they part are left out. Of the host's atoms only Rh was sent from site to site, so forms and routes with antisites weren't sought, though any that turned up count. They could raise or lower the barrier. Each migration barrier counts from the lowest state in its own cell, so where the boundary binds the mover it can have a higher one than the crystal and still carry more.", "known_errors": "In random cases without a gap, a second search, twice as hard and on another potential, changed the easiest direction's value by 0.03 eV on average (2% of the mean value), and by over 0.1 eV in 4 of 32, and the other direction's by 0.02 eV on average (1% of the mean value), and by over 0.1 eV in 3 of 32. In tests, mostly of metals' grain boundaries, a new search in a cell of about twice the area changed the easiest direction's value by 0.15 eV on average (8% of the mean value), and by over 0.1 eV in 7 of 12, and the other direction's by 0.13 eV on average (6% of the mean value), and by over 0.1 eV in 3 of 11. One ordered boundary or interface at 0 K isn't a real one, which is more disordered and has many routes. ", "lab_check": "Too few measurements could be compared to pass or fail our migration barriers in conducting compounds. The mean error of r²SCAN was 1.56 eV for 3 loosely measured activation energies of guests in films of TiN (205% of their size, with all of ours too high). Such measurements disagree widely, and a film may have open gaps between its grains.", "clean_boundary": {"method": "r²SCAN", "crystal": "CsCl type", "sigma": 3, "disorientation_deg": 60.0, "energy_J_m2": 1.667, "excess_volume_A": 0.4, "work_of_separation_J_m2": 3.26, "roomiest_hole_radius_A": 2.08, "roomiest_hole_radius_in_the_bulk_A": 1.67, "repeat_in_coincidence_cells": 1, "found_by": "A search of 989 trials on interatomic potentials, ranked by the learned PET-MAD, varied the grains' slide, the boundary's number of atoms and its repeat, at the crystal's composition. r²SCAN relaxed the lowest candidates, and this is the lowest of those that ended soundly, or the simplest that ties with it."}, "doubts": ["Some of these results are doubtful; see the notes after them."], "in_the_perfect_crystal": [{"defect": "Pd in place of Rh, with one Rh vacancy", "searched": {"PET-MAD": {"starts": 20, "forms": 4, "paths": 12}, "r²SCAN": {"forms": 4, "paths": 2}}, "forms": [{"form": "A", "Pd": {"neighbours_A": {"Al": [2.58, 2.58, 2.58, 2.59, 2.6, 2.6, 2.6, 2.6], "Rh": [2.94, 2.96, 2.96, 2.96, 2.96]}, "next_atom_beyond_those_A": 4.19, "Voronoi_volume_A3": 13.5, "from_the_nearest_Rh_site_A": 0.03, "Bader_charge_e": -2.08}, "emptiest_Rh_site_before_it_was_emptied": {"neighbours_A": {"Al": [2.58, 2.58, 2.58, 2.58, 2.58, 2.58, 2.58, 2.58], "Rh": [2.98, 2.98, 2.98, 2.98, 2.98, 2.98]}, "next_atom_beyond_those_A": 4.21, "Voronoi_volume_A3": 13.2}, "nearest_atom_to_that_site_now_A": 2.47, "Pd_to_that_A": 3.01, "over_the_lowest_form_eV": {"r²SCAN": 0.0}}, {"form": "B", "Pd": {"neighbours_A": {"Al": [2.61, 2.61, 2.61, 2.61, 2.61, 2.61, 2.64, 2.64], "Rh": [2.96, 2.96, 2.96, 2.96, 2.98, 2.98]}, "next_atom_beyond_those_A": 4.2, "Voronoi_volume_A3": 13.6, "from_the_nearest_Rh_site_A": 0.01, "Bader_charge_e": -1.64}, "emptiest_Rh_site_before_it_was_emptied": {"neighbours_A": {"Al": [2.58, 2.58, 2.58, 2.58, 2.58, 2.58, 2.58, 2.58], "Rh": [2.98, 2.98, 2.98, 2.98, 2.98, 2.98]}, "next_atom_beyond_those_A": 4.21, "Voronoi_volume_A3": 13.2}, "nearest_atom_to_that_site_now_A": 2.44, "Pd_to_that_A": 4.2, "over_the_lowest_form_eV": {"r²SCAN": 0.1}}], "main_hops": [{"hop": 1, "between_forms": ["A", "A"], "atoms_that_move_A": [["Pd", 3.03]], "Pd_at_the_top": {"neighbours_A": {"Al": [2.34, 2.34, 2.34, 2.34]}, "next_atom_beyond_those_A": 3.33, "Voronoi_volume_A3": 17.0, "Bader_charge_e": -1.41}, "top_over_its_two_ends_eV": {"r²SCAN": [2.88, 2.88]}, "top_over_the_lowest_form_eV": {"r²SCAN": 2.88}}, {"hop": 2, "between_forms": ["A", "B"], "atoms_that_move_A": [["Rh", 3.04]], "Rh_at_the_top": {"neighbours_A": {"Al": [2.32, 2.32, 2.32, 2.33]}, "next_atom_beyond_those_A": 3.31, "Voronoi_volume_A3": 16.8, "Bader_charge_e": -1.73}, "top_over_its_two_ends_eV": {"r²SCAN": [3.63, 3.53]}, "top_over_the_lowest_form_eV": {"r²SCAN": 3.63}}], "lowest_route_in_any_direction": {"hops_in_a_repeat": 5, "repeat_A": 2.98, "highest_hop": 2, "migration_barrier_eV": {"r²SCAN": 3.63, "PBEsol": 3.57, "RPBE": 3.18}}}], "at_the_boundary": [{"defect": "Pd in place of Rh, with one Rh vacancy", "searched": {"PET-MAD": {"starts": 47, "forms": 27, "paths": 62}, "r²SCAN": {"forms": 6, "paths": 3, "further_tops_looked_at": 1}}, "forms": [{"form": "A", "Pd": {"height_A": 0.01, "neighbours_A": {"Al": [2.71, 2.72, 2.72, 2.72, 2.74, 2.96, 2.96, 2.96], "Rh": [3.06, 3.06, 3.06, 3.11, 3.11, 3.11]}, "next_atom_beyond_those_A": 4.21, "Voronoi_volume_A3": 17.0, "from_the_nearest_Rh_site_A": 0.01}, "emptiest_Rh_site_before_it_was_emptied": {"height_A": 1.93, "neighbours_A": {"Al": [2.53, 2.53, 2.53, 2.55, 2.55, 2.55, 2.55], "Rh": [2.99, 2.99, 2.99, 3.11, 3.11, 3.11]}, "next_atom_beyond_those_A": 3.87, "Voronoi_volume_A3": 14.4}, "nearest_atom_to_that_site_now_A": 2.28, "Pd_to_that_A": 5.23, "over_the_lowest_form_eV": {"r²SCAN": 0.0}}, {"form": "B", "Pd": {"height_A": 1.84, "neighbours_A": {"Al": [2.57, 2.57, 2.62, 2.62, 2.64, 2.65, 2.65], "Rh": [3.02, 3.02, 3.04, 3.06, 3.06, 3.07]}, "next_atom_beyond_those_A": 3.78, "Voronoi_volume_A3": 15.2, "from_the_nearest_Rh_site_A": 0.09}, "emptiest_Rh_site_before_it_was_emptied": {"height_A": 1.93, "neighbours_A": {"Al": [2.53, 2.53, 2.53, 2.55, 2.55, 2.55, 2.55], "Rh": [2.99, 2.99, 2.99, 3.11, 3.11, 3.11]}, "next_atom_beyond_those_A": 3.87, "Voronoi_volume_A3": 14.4}, "nearest_atom_to_that_site_now_A": 2.28, "Pd_to_that_A": 4.21, "over_the_lowest_form_eV": {"r²SCAN": 0.24}}, {"form": "C", "Pd": {"height_A": 1.82, "neighbours_A": {"Al": [2.58, 2.58, 2.58, 2.59, 2.59, 2.6, 2.66], "Rh": [3.03, 3.04, 3.04, 3.07, 3.07, 3.08]}, "next_atom_beyond_those_A": 3.84, "Voronoi_volume_A3": 15.3, "from_the_nearest_Rh_site_A": 0.11}, "emptiest_Rh_site_before_it_was_emptied": {"height_A": 1.93, "neighbours_A": {"Al": [2.53, 2.53, 2.53, 2.55, 2.55, 2.55, 2.55], "Rh": [2.99, 2.99, 2.99, 3.11, 3.11, 3.11]}, "next_atom_beyond_those_A": 3.87, "Voronoi_volume_A3": 14.4}, "nearest_atom_to_that_site_now_A": 2.39, "Pd_to_that_A": 3.75, "over_the_lowest_form_eV": {"r²SCAN": 0.38}}, {"form": "D", "Pd": {"height_A": 1.91, "neighbours_A": {"Al": [2.57, 2.58, 2.58, 2.58, 2.6, 2.6, 2.6], "Rh": [2.99, 2.99, 3.02, 3.12, 3.12]}, "next_atom_beyond_those_A": 3.87, "Voronoi_volume_A3": 15.8, "from_the_nearest_Rh_site_A": 0.02}, "emptiest_Rh_site_before_it_was_emptied": {"height_A": 0.0, "neighbours_A": {"Al": [2.71, 2.71, 2.72, 2.72, 2.72, 2.72, 2.72, 2.72], "Rh": [3.11, 3.11, 3.11, 3.11, 3.11, 3.11]}, "next_atom_beyond_those_A": 4.21, "Voronoi_volume_A3": 16.2}, "nearest_atom_to_that_site_now_A": 2.69, "Pd_to_that_A": 3.09, "over_the_lowest_form_eV": {"r²SCAN": 1.04}}, {"form": "E", "Pd": {"height_A": 1.23, "neighbours_A": {"Al": [2.37, 2.51, 2.6, 2.78, 2.82], "Rh": [2.64, 2.89, 2.92, 2.99, 2.99]}, "next_atom_beyond_those_A": 3.94, "Voronoi_volume_A3": 18.0, "from_the_nearest_Rh_site_A": 2.45}, "antisites": ["Pd on Al, 2.5 Å from the empty site"], "atoms_between_sites": ["Al"], "element_of_the_empty_site": "Rh", "emptiest_Rh_site_before_it_was_emptied": {"height_A": 1.93, "neighbours_A": {"Al": [2.53, 2.53, 2.53, 2.55, 2.55, 2.55, 2.55], "Rh": [2.99, 2.99, 2.99, 3.11, 3.11, 3.11]}, "next_atom_beyond_those_A": 3.87, "Voronoi_volume_A3": 14.4}, "nearest_atom_to_that_site_now_A": 2.35, "Pd_to_that_A": 2.5, "host_atoms_well_off_their_sites": 1, "over_the_lowest_form_eV": {"r²SCAN": 2.06}}], "main_hops": [{"hop": 1, "between_forms": ["B", "E"], "atoms_that_move_A": [["Al", 2.52], ["Pd", 2.46]], "Pd_at_the_top": {"height_A": 1.23, "neighbours_A": {"Al": [2.47, 2.52, 2.57, 2.69, 3.04], "Rh": [2.75, 2.77, 2.8]}, "next_atom_beyond_those_A": 3.29, "Voronoi_volume_A3": 17.9}, "top_over_its_two_ends_eV": {"r²SCAN": [1.99, 0.17]}, "top_over_the_lowest_form_eV": {"r²SCAN": 2.23}}, {"hop": 2, "between_forms": ["D", "C"], "atoms_that_move_A": [["Rh", 3.15]], "Rh_at_the_top": {"height_A": 0.35, "neighbours_A": {"Al": [2.42, 2.43, 2.63, 2.63, 2.66], "Pd": [2.68]}, "next_atom_beyond_those_A": 3.17, "Voronoi_volume_A3": 18.4}, "top_over_its_two_ends_eV": {"r²SCAN": [1.27, 1.93]}, "top_over_the_lowest_form_eV": {"r²SCAN": 2.31}}], "lowest_route_along_[1-10]": {"hops_in_a_repeat": 6, "repeat_A": {"[1-10]": 2.11, "[11-2]": 3.65}, "highest_hop": 2, "migration_barrier_eV": {"r²SCAN": 2.31, "PBEsol": 2.24, "RPBE": 1.99}}, "lowest_route_along_[11-2]": {"hops_in_a_repeat": 6, "repeat_A": {"[1-10]": 2.11, "[11-2]": 3.65}, "highest_hop": 2, "migration_barrier_eV": {"r²SCAN": 2.31, "PBEsol": 2.24, "RPBE": 1.99}}}], "result": {"in the perfect crystal": {"migration_barrier_eV": {"r²SCAN": 3.63, "PBEsol": 3.57, "RPBE": 3.18}}, "along [1-10]": {"migration_barrier_eV": {"r²SCAN": 2.31, "PBEsol": 2.24, "RPBE": 1.99}}, "along [11-2]": {"migration_barrier_eV": {"r²SCAN": 2.31, "PBEsol": 2.24, "RPBE": 1.99}}, "segregation_energy_eV_negative_if_bound": {"r²SCAN": -0.74, "PBEsol": -0.72, "RPBE": -0.67}, "easiest_top_over_the_lowest_state_in_the_perfect_crystal_eV": {"r²SCAN": 1.57, "PBEsol": 1.52, "RPBE": 1.32}, "easiest_direction_less_the_perfect_crystal_eV": {"r²SCAN": -1.32, "PBEsol": -1.33, "RPBE": -1.19}, "agreement": "The methods agree on the sign. In r²SCAN, PBEsol and RPBE the migration barrier is lower along the boundary. They span 0.14 eV, or 11% of the largest.", "with_the_segregation_energy_counted": {"about": "That difference plus the segregation energy is the change in the activation energy of the flux that this defect carries, while it's dilute and in equilibrium with the perfect crystal. A strongly bound one soon fills its sites, and then gains less. Another defect may carry more.", "easiest_direction_less_the_perfect_crystal_eV": {"r²SCAN": -2.06, "PBEsol": -2.04, "RPBE": -1.86}, "agreement": "The methods agree on the sign. In r²SCAN, PBEsol and RPBE that flux has a lower activation energy along the boundary. They span 0.20 eV, or 10% of the largest."}, "log10_rates": {"about": "The common logarithm of (kT/h) exp(−E/kT), per second, with that migration barrier as E. The prefactor is assumed, and entropies and correlation are left out, so it may be off by a few powers of ten. It's for a defect that is already there.", "at_100_C": {"easiest direction": {"r²SCAN": -18.3, "PBEsol": -17.4, "RPBE": -14.0, "spread": 4.3}, "perfect crystal": {"r²SCAN": -36.1, "PBEsol": -35.3, "RPBE": -30.1, "spread": 6.0}}, "at_400_C": {"easiest direction": {"r²SCAN": -4.1, "PBEsol": -3.6, "RPBE": -1.8, "spread": 2.3}, "perfect crystal": {"r²SCAN": -14.0, "PBEsol": -13.6, "RPBE": -10.7, "spread": 3.3}}}}, "structures": {"of": "Pd in place of Rh, with one Rh vacancy, at the boundary, relaxed in r²SCAN", "cell_A": [[8.4246, 0.0, 0.0], [4.2123, 7.2959, 0.0], [0.0, 0.0, 24.8671]], "boundary_at_z_A": 12.43, "symbols": "Al Al Al Al Al Al Al Al Rh Rh Rh Rh Rh Rh Rh Rh Rh Rh Rh Rh Al Al Al Al Al Al Al Al Al Al Al Al Al Al Al Al Al Al Al Al Al Al Al Al Al Al Al Al Al Al Al Al Al Al Al Al Al Al Al Al Al Al Al Al Al Al Al Al Rh Rh Rh Rh Rh Rh Rh Rh Rh Rh Rh Rh Rh Rh Rh Rh Rh Rh Rh Rh Rh Rh Rh Rh Rh Rh Rh Rh Rh Rh Rh Rh Rh Rh Rh Rh Rh Rh Rh Rh Rh Rh Pd", "lowest_form_A": [[0.0, 0.0, 1.22], [0.0, 0.0, 23.64], [2.11, 3.65, 1.22], [2.11, 3.65, 23.64], [4.21, 0.0, 1.22], [4.21, 0.0, 23.64], [6.32, 3.65, 1.22], [6.32, 3.65, 23.64], [2.11, 1.22, 0.0], [4.21, 2.43, 1.93], [4.21, 2.43, 22.93], [4.21, 4.86, 0.0], [6.32, 6.08, 1.93], [6.32, 6.08, 22.93], [6.32, 1.22, 0.0], [8.43, 2.43, 1.93], [8.43, 2.43, 22.93], [8.43, 4.86, 0.0], [10.53, 6.08, 1.93], [10.53, 6.08, 22.93], [2.1, 1.22, 2.71], [4.21, 2.43, 4.48], [0.0, -0.0, 6.22], [2.12, 1.22, 7.96], [4.21, 2.43, 9.71], [0.0, -0.0, 11.2], [0.0, -0.01, 13.66], [4.21, 2.43, 15.16], [2.11, 1.21, 16.91], [0.0, -0.0, 18.65], [4.21, 2.43, 20.39], [2.11, 1.22, 22.16], [4.21, 4.86, 2.71], [6.32, 6.08, 4.49], [2.11, 3.64, 6.22], [4.21, 4.85, 7.96], [6.32, 6.07, 9.71], [1.89, 3.77, 11.17], [2.1, 3.64, 13.62], [6.32, 6.07, 15.14], [4.21, 4.86, 16.91], [2.1, 3.64, 18.64], [6.32, 6.08, 20.38], [4.21, 4.86, 22.16], [6.32, 1.22, 2.71], [8.43, 2.43, 4.49], [4.21, -0.0, 6.22], [6.31, 1.22, 7.96], [8.43, 2.43, 9.71], [4.21, -0.25, 11.17], [4.21, -0.01, 13.62], [8.42, 2.43, 15.14], [6.32, 1.21, 16.9], [4.21, -0.0, 18.64], [8.43, 2.43, 20.38], [6.32, 1.22, 22.16], [8.42, 4.86, 2.72], [10.53, 6.08, 4.49], [6.32, 3.64, 6.22], [8.43, 4.86, 8.06], [10.53, 6.07, 9.71], [6.53, 3.77, 11.17], [6.32, 3.64, 13.62], [10.53, 6.07, 15.14], [8.42, 4.86, 16.9], [6.32, 3.64, 18.64], [10.53, 6.08, 20.38], [8.43, 4.86, 22.16], [0.0, -0.0, 3.68], [2.1, 1.21, 5.36], [4.21, 2.43, 7.04], [0.0, -0.0, 8.76], [2.13, 1.22, 10.53], [2.11, 1.21, 14.36], [0.0, -0.0, 16.11], [4.21, 2.43, 17.79], [2.11, 1.22, 19.5], [0.0, -0.0, 21.19], [2.11, 3.65, 3.68], [4.21, 4.87, 5.36], [6.33, 6.07, 7.09], [2.12, 3.64, 8.76], [4.21, 4.83, 10.53], [6.3, 6.09, 12.44], [4.21, 4.85, 14.36], [2.1, 3.64, 16.09], [6.32, 6.08, 17.78], [4.21, 4.86, 19.5], [2.1, 3.65, 21.19], [4.21, -0.0, 3.68], [6.33, 1.21, 5.36], [8.43, 2.44, 7.09], [4.21, 0.01, 8.76], [6.3, 1.22, 10.53], [8.43, 2.4, 12.44], [6.31, 1.21, 14.36], [4.21, -0.01, 16.09], [8.43, 2.43, 17.78], [6.32, 1.22, 19.5], [4.21, -0.0, 21.19], [6.32, 3.65, 3.68], [8.43, 4.86, 5.37], [10.52, 6.07, 7.09], [6.31, 3.64, 8.76], [10.55, 6.09, 12.44], [8.42, 4.86, 14.33], [6.32, 3.64, 16.09], [10.53, 6.08, 17.78], [8.42, 4.86, 19.5], [6.32, 3.65, 21.19], [4.21, 2.43, 12.42]], "top_of_the_easiest_route_A": [[0.0, 0.0, 1.22], [0.0, 0.0, 23.64], [2.11, 3.65, 1.22], [2.11, 3.65, 23.64], [4.21, 0.0, 1.22], [4.21, 0.0, 23.64], [6.32, 3.65, 1.22], [6.32, 3.65, 23.64], [2.11, 1.22, 0.0], [4.21, 2.43, 1.93], [4.21, 2.43, 22.93], [4.21, 4.86, 0.0], [6.32, 6.08, 1.93], [6.32, 6.08, 22.93], [6.32, 1.22, 0.0], [8.43, 2.43, 1.93], [8.43, 2.43, 22.93], [8.43, 4.86, 0.0], [10.53, 6.08, 1.93], [10.53, 6.08, 22.93], [2.1, 1.21, 2.7], [4.2, 2.42, 4.47], [-0.02, -0.01, 6.2], [2.08, 1.2, 7.88], [4.18, 2.41, 9.76], [-0.1, -0.07, 11.24], [0.22, 0.12, 13.68], [4.14, 2.39, 15.09], [2.12, 1.22, 16.86], [0.02, 0.01, 18.66], [4.22, 2.44, 20.39], [2.11, 1.22, 22.15], [4.21, 4.86, 2.71], [6.31, 6.07, 4.47], [2.09, 3.64, 6.22], [4.18, 4.85, 7.94], [6.28, 6.02, 9.69], [2.06, 3.64, 11.25], [2.04, 3.74, 13.72], [6.33, 6.13, 15.18], [4.23, 4.87, 16.92], [2.12, 3.66, 18.67], [6.33, 6.08, 20.39], [4.22, 4.86, 22.16], [6.32, 1.21, 2.71], [8.41, 2.43, 4.47], [4.2, -0.01, 6.21], [6.3, 1.19, 7.94], [8.36, 2.42, 9.69], [4.19, -0.05, 11.25], [4.27, -0.11, 13.72], [8.48, 2.41, 15.18], [6.33, 1.22, 16.92], [4.23, 0.01, 18.67], [8.43, 2.44, 20.39], [6.32, 1.22, 22.16], [8.42, 4.86, 2.7], [10.52, 6.07, 4.47], [6.3, 3.63, 6.21], [8.41, 4.85, 7.94], [10.51, 6.06, 9.71], [6.33, 3.65, 11.2], [6.39, 3.68, 13.69], [10.58, 6.11, 15.18], [8.44, 4.87, 16.97], [6.33, 3.65, 18.65], [10.54, 6.08, 20.4], [8.43, 4.86, 22.16], [-0.01, -0.01, 3.67], [2.09, 1.21, 5.34], [4.19, 2.42, 7.06], [-0.03, -0.02, 8.72], [3.0, 1.72, 12.78], [0.02, 0.01, 16.13], [4.21, 2.43, 17.8], [2.11, 1.22, 19.52], [0.01, 0.0, 21.2], [2.1, 3.64, 3.67], [4.2, 4.85, 5.35], [6.31, 6.06, 7.06], [2.09, 3.62, 8.76], [4.19, 4.82, 10.45], [6.31, 6.0, 12.45], [4.23, 4.87, 14.39], [2.12, 3.67, 16.16], [6.34, 6.09, 17.81], [4.23, 4.86, 19.52], [2.11, 3.65, 21.2], [4.21, -0.0, 3.67], [6.31, 1.21, 5.35], [8.4, 2.43, 7.06], [4.19, -0.01, 8.76], [6.28, 1.21, 10.46], [8.35, 2.46, 12.45], [6.34, 1.22, 14.39], [4.24, -0.0, 16.16], [8.44, 2.44, 17.81], [6.33, 1.23, 19.52], [4.22, 0.0, 21.2], [6.31, 3.64, 3.67], [8.41, 4.86, 5.34], [10.51, 6.06, 7.05], [6.29, 3.62, 8.74], [8.41, 4.85, 10.45], [10.51, 6.06, 12.45], [8.43, 4.86, 14.47], [6.31, 3.64, 16.13], [10.56, 6.09, 17.85], [8.43, 4.87, 19.53], [6.32, 3.65, 21.2], [1.98, 1.13, 10.38]]}, "notes_on_the_results": {"doubts": ["For Pd in place of Rh, with one Rh vacancy, at the boundary: its route along [1-10] passes a form with an atom on another element's site, and such routes weren't sought systematically.", "For Pd in place of Rh, with one Rh vacancy, at the boundary: its route along [11-2] passes a form with an atom on another element's site, and such routes weren't sought systematically."]}, "run_times": ["search for forms and paths on the learned potential PET-MAD (111 atoms): 844 s on 16 vCPUs (AMD EPYC 9755).", "force constants on the learned potential PET-MAD, from which DFT's optimiser starts, 4 runs (111 atoms): 35 to 134 s each on 8 vCPUs (AMD EPYC 9755).", "r²SCAN relaxations of forms, paths and saddles in the DFT code, 4 runs (111 atoms): 9 to 53 s each on one H100.", "search for forms and paths on the learned potential PET-MAD, 6 runs (111 to 127 atoms): 1 to 199 s each on 8 vCPUs (AMD EPYC 9755).", "r²SCAN single point, with a search for lower electronic states, in the DFT code, 8 runs (111 to 112 atoms): 716 to 964 s each on 8 vCPUs (AMD EPYC 9755, Intel Xeon).", "PBEsol stresses of the perfect crystal, for its lattice, in the DFT code (2 atoms): 10 s on 16 vCPUs (AMD EPYC).", "PBEsol single point, with a search for lower electronic states, in the DFT code, 3 runs (111 to 112 atoms): 310 to 374 s each on 8 vCPUs (AMD EPYC 9755, Intel Xeon).", "RPBE stresses of the perfect crystal, for its lattice, in the DFT code (2 atoms): 8 s on 16 vCPUs (AMD EPYC).", "RPBE single point, with a search for lower electronic states, in the DFT code, 3 runs (111 to 112 atoms): 333 to 362 s each on 8 vCPUs (AMD EPYC, AMD EPYC 9755).", "r²SCAN relaxations of forms, paths and saddles in the DFT code, 5 runs (127 atoms): 283 to 908 s each on 8 vCPUs (AMD EPYC 9755).", "r²SCAN single point, with a search for lower electronic states, in the DFT code, 4 runs (127 atoms): 31 to 40 s each on one H100.", "PBEsol single point, with a search for lower electronic states, in the DFT code, 2 runs (127 atoms): 17 to 34 s each on one H100.", "RPBE single point, with a search for lower electronic states, in the DFT code, 2 runs (127 atoms): 19 s each on one H100.", "r²SCAN single point, with a search for lower electronic states, in the DFT code (128 atoms): 207 s on 16 vCPUs (AMD EPYC).", "PBEsol single point, with a search for lower electronic states, in the DFT code (128 atoms): 87 s on 16 vCPUs (AMD EPYC).", "RPBE single point, with a search for lower electronic states, in the DFT code (128 atoms): 80 s on 16 vCPUs (AMD EPYC)."]}